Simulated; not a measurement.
{"formula": "GdTa3O9", "space_group": "P-1", "property": "refractive index and optical absorption", "method": {"name": "r²SCAN by independent particles, moved to HSE06's gap, without excitons, local fields, phonons or spin–orbit coupling", "program": "dft", "known_error": "We have no test on magnets, and in our tests on 54 other crystals with direct gaps over 1.2 eV, it missed the refractive index measured below the gap by 3% on average."}, "notes": ["In a magnet one shift for all transitions is crude, and those within an ion's own shell, which colour many such crystals, are missing. r²SCAN misplaces the f levels of Gd, so the transitions from or to them are unreliable.", "Spin–orbit coupling, which is left out, narrows the band gap by an estimated 0.06 eV, and may move the onsets by as much.", "The onsets share the error of HSE06's gap. In our tests on 35 oxides of early transition metals to which it gave over 4 eV, HSE06's gap was always wider than the measured one, mostly an edge of absorption, by 1.0 eV on average.", "The remaining notes are on the crystal's structure and ground state.", "In a wide-gap oxide of Ti, V, Nb, Ta, Mo or W, the gap in r²SCAN is typically 0 to 15% below the measured edge of absorption, by our tests.", "r²SCAN can choose the wrong magnetic order, or give one to a crystal that really has none."], "caution": "The crystal's structure or ground state is in some doubt; see the notes after the results.", "structure": {"cell": {"a": 5.456, "b": 9.475, "c": 13.514, "alpha": 89.17, "beta": 90.29, "gamma": 89.99}, "sites": [["Gd", "2i", 0.2519, 0.0828, 0.4196], ["Gd", "2i", 0.2545, 0.4196, 0.0784], ["Ta", "2i", 0.2478, 0.4197, 0.3312], ["Ta", "2i", 0.245, 0.0796, 0.1698], ["Ta", "2i", 0.2529, 0.0899, 0.6701], ["Ta", "2i", 0.2554, 0.731, 0.4993], ["Ta", "2i", 0.2564, 0.7684, -0.0001], ["Ta", "2i", 0.249, 0.4111, 0.829], ["O", "2i", 0.0224, 0.6269, 0.0701], ["O", "2i", 0.0229, 0.876, 0.4309], ["O", "2i", 0.0354, 0.2067, 0.0886], ["O", "2i", -0.0204, 0.0311, 0.2647], ["O", "2i", 0.0373, 0.2978, 0.4152], ["O", "2i", -0.0124, 0.4633, 0.2315], ["O", "2i", 0.3252, 0.9254, 0.5732], ["O", "2i", 0.1853, 0.5868, 0.4087], ["O", "2i", 0.1868, 0.9176, 0.0858], ["O", "2i", 0.1925, 0.2537, 0.7471], ["O", "2i", 0.3227, 0.5712, 0.931], ["O", "2i", 0.3024, 0.243, 0.257], ["O", "2i", 0.5288, 0.1441, 0.0928], ["O", "2i", 0.4577, 0.5167, 0.2312], ["O", "2i", 0.4517, -0.0278, 0.2661], ["O", "2i", 0.5351, 0.3661, 0.4104], ["O", "2i", 0.4584, 0.3042, 0.9269], ["O", "2i", 0.5436, 0.8056, 0.4302]], "relaxed_in": "r²SCAN", "starting_structure": "a calculated one from the Materials Project"}, "values": {"refractive_index_at_long_wavelengths": 2.1, "electronic_permittivity": 4.43, "refractive_index_at_589_nm": 2.16, "refractive_index_at_589_nm_by_polarisation": {"nearly perpendicular to the ac plane": 2.15, "at 10° from c": 2.16, "at 6° from a": 2.17}, "birefringence_at_long_wavelengths": 0.022, "birefringence_at_589_nm": 0.025, "abbe_number": 28, "onset_of_direct_absorption_at_1_per_μm_eV": 4.74, "onset_above_band_gap_eV": 0.4, "onset_of_direct_absorption_at_10_per_μm_eV": 5.06, "direct_absorption_at_589_nm_per_μm": 0, "efficiency_of_an_ideal_solar_cell_0.5_μm_thick_by_direct_absorption_percent": 0.0}, "ground_state": {"method": "r²SCAN", "program": "dft", "energy_above_hull_meV_per_atom": 25, "magnetic_order": "antiferromagnetic", "kind_of_order_is_decided_in_this_method": false}, "notes_on_the_results": {"notes": ["Every transition is moved up by 1.02 eV, which makes the least direct gap 4.42 eV, as in HSE06. The band gap in HSE06 is 4.34 eV, and without phonons nothing is absorbed between the two. The calculated cell is nearly 3 copies of a smaller one, whose bands it folds together, so the least direct gap here may be an indirect gap of that smaller cell.", "The transition across r²SCAN's least direct gap, at Γ in this cell's folded zone, is weak: its Kane energy 2|p|²/m is 0.06 eV, as a mean over polarisations. That is summed over the 2 transitions within about 0.03 eV of the lowest. The first transition at that point whose mean Kane energy is 1 eV or more lies 0.44 eV higher.", "Direct absorption that is under 1 per μm, but can still matter in a thick piece, begins at the least direct gap of 4.42 eV.", "Some polarisation reaches 1 per μm at 4.66 eV, and at 4.79 eV all of them do, a spread of 0.13 eV. The first polarisation lies at 43° from c and the last at 21° from b, 87° apart.", "Up to 11 eV, the mean ε₂, smoothed by 0.1 eV, has a peak of 6.2 at 7.3 eV.", "The remaining notes are on the crystal's structure and ground state.", "The crystal's relaxation moved far from the starting structure.", "The crystal lies 25 meV per atom above another structure of this formula, one from the Materials Project in space group P2_1/m.", "The magnetic order is undecided, since the lowest states are too close to rank with confidence."]}, "run_times": {"this_property": ["HSE06 single point with band energies (52 atoms, 8 k-points, bands at 6 k-points, spin-polarised): 5.2 min on 32 vCPUs (Intel Xeon).", "r²SCAN single point with independent-particle optics (52 atoms, 60 k-points, 30-point k-mesh for the optics, 481 bands, k·p interpolation between the k-points, spin-polarised): 18 min on 16 vCPUs (Intel Xeon).", "r²SCAN single point with independent-particle optics (52 atoms, 60 k-points, 1 k-point for the optics, 188 empty bands, spin-polarised): 7.0 min on 16 vCPUs (AMD EPYC).", "Together these used 9.4 vCPU-hours."]}}